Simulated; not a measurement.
{"formula": "Y3FeB7", "space_group": "Cmcm", "property": "magnetocrystalline anisotropy and orbital moments", "method": {"name": "r²SCAN with spin–orbit coupling, in the projected form, by second variation, summed by tetrahedra", "program": "dft", "known_error": "On 20 ferromagnetic metals in our tests, given their measured structures and orders, it had the measured easy direction for 16 and the anisotropy constant within a factor of two for 10, but another order can reverse its sign. r²SCAN has no unique form for spins that can tilt. On 60 random magnets with small cells, in the DFT code but with smearing, older PAW data and coarser k-meshes, the spin–orbit part in its multicollinear form, which we trust less, differed from the projected form's by a median of 21%, and had the other sign for 6. In the projected form, second variation came within 10% of self-consistent runs for 56 of the 58 of those that had both."}, "notes": ["The anisotropy is for 0 K, and includes the dipolar energy. We haven't tested the orbital moments against measurements.", "An element's sites are numbered as they come in the structure."], "caution": "The crystal's structure or ground state is in some doubt; see the notes after the results.", "structure": {"cell": {"a": 3.412, "b": 15.721, "c": 9.311}, "sites": [["Y", "4c", 0, 0.243, 0.25], ["Y", "8f", 0, 0.1047, 0.5603], ["Fe", "4c", 0, 0.0545, 0.25], ["B", "4c", 0, 0.4604, 0.25], ["B", "8f", 0, 0.2728, 0.5326], ["B", "8f", 0, 0.3703, 0.6536], ["B", "8f", 0, 0.478, 0.5999]], "relaxed_in": "r²SCAN", "starting_structure": "a calculated one from the Materials Project"}, "values": {"anisotropy_constant_MJ_per_m3": 0.013, "anisotropy_energy_meV_per_magnetic_atom": 0.01, "easy_axis": "c", "hard_axis": "a", "direction_is_clear_of_the_k_point_error": true, "spin_magnetisation_T": 0.05, "orbital_moments_μB": {"spins along c": {"Y1": -0.002, "Fe": 0.005}, "spins along b": {"Y1": -0.003, "Fe": 0.005}}}, "ground_state": {"method": "r²SCAN", "program": "dft", "energy_above_hull_meV_per_atom": 0, "magnetic_order": "ferromagnetic", "kind_of_order_is_decided_in_this_method": false}, "notes_on_the_results": {"notes": ["Spin–orbit coupling is added to the collinear state by second variation. In r²SCAN the spin moments within atomic spheres are Y1 0.06, Fe 0.37 μB.", "The easiest direction is c. Spins along b cost 0.0104 meV per magnetic atom more, and along a, the hardest, 0.0796. The barrier between the first two is K = 0.0134 MJ/m³, to within about 0.0020 from the k-points and how they are summed.", "In meV per magnetic atom, the energy along b less that along c is made of +0.0124 from spin–orbit coupling in second variation with smearing, −0.0018 from removing the smearing and −0.0001 from the dipolar fields between the atoms (without a sample's shape). Half the change in each element's spin–orbit energy is Y +0.0020, Fe +0.0104, B −0.0001. That splits what two elements cause together equally between them, and would add up to the first part if second order were exact.", "Orbital moments are means over a site's atoms, projected on orthogonalised (Löwdin) atomic orbitals, in second variation, and positive where parallel to the atom's spin.", "The anisotropy field 2|K|/M would be 0.62 T and the hardness 2.37, but no field, magnetic hardness or energy product is given as a value where μ₀M is under 0.2 T.", "The dipolar part is summed over the spin density of the run without spin–orbit coupling. It leaves out each atom's field on itself, taking an atom to be all the points that lie nearest to it.", "In its projected form, r²SCAN sees the spin density only along the direction that is being tested, so a tilt of the spins away from that direction has no exchange field.", "The finest k-mesh has 1,536 points. The directions' energies are summed on it by tetrahedra, which have no smearing but converge more slowly with the k-mesh. The density, the spin and orbital moments and the elements' shares have a Gaussian smearing of 0.1 eV. The PAW data and the cutoff, of 561 eV, are the defaults of the DFT code.", "The remaining notes are on the crystal's structure and ground state.", "The magnetic order is undecided, since the lowest states are too close to rank with confidence. DFT often gives a metal weak moments that the real one lacks, so this one's may not be real."]}, "run_times": {"this_property": ["r²SCAN single point (22 atoms, 192 k-points, spin-polarised): 69 s on 8 vCPUs (Intel Xeon).", "NumPy and SciPy, dipolar sum over the spin density: 18 s on 8 vCPUs (Intel Xeon).", "r²SCAN single point with force-theorem magnetic anisotropy, continued from the converged state, 2 runs (22 atoms, 192 k-points, spin-polarised): 3.7 min and 15 min (1,536-point k-mesh for the non-self-consistent bands) on 8 vCPUs (Intel Xeon).", "Together these used 2.7 vCPU-hours."]}}